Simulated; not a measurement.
{"formula": "RbCdNiCl6", "space_group": "C2", "property": "band gap", "method": {"name": "HSE06, without phonons or spin–orbit coupling", "program": "dft", "known_error": "In our tests on 44 magnetic insulators of 3d metals, HSE06 missed the measured gap, mostly an edge of absorption, by 0.7 eV on average, and was usually too wide."}, "notes": ["Whether the gap is direct is judged in the zone of the magnetic cell, which is twice as large as the crystal's primitive cell and folds its bands.", "HSE06 can hold up moments and open a false gap in a compound that is really a metal, as many with one d electron or a mixed valence are.", "The remaining notes are on the crystal's structure and ground state.", "r²SCAN+U+rVV10 can choose the wrong magnetic order, or give one to a crystal that really has none."], "caution": "The crystal's structure or ground state is in some doubt; see the notes after the results.", "values": {"band_gap_eV": 1.57, "gap_type": "direct", "least_direct_gap_eV": 1.57, "sizes_of_the_largest_moments_within_atomic_spheres_μB": {"Ni": 1.07}}, "structure": {"cell": {"a": 6.699, "b": 10.595, "c": 7.204, "beta": 93.59}, "sites": [["Rb", "2a", 0, 0, 0], ["Cd", "2b", 0, 0.6788, 0.5], ["Ni", "2b", 0, 0.3254, 0.5], ["Cl", "4c", 0.1425, 0.4767, 0.6821], ["Cl", "4c", 0.1655, 0.1806, 0.6809], ["Cl", "4c", 0.2195, 0.8161, 0.715]], "relaxed_in": "r²SCAN+U+rVV10 (U = 2.4 eV on Ni)", "starting_structure": "a calculated one from the Alexandria database"}, "ground_state": {"method": "r²SCAN+U+rVV10", "program": "dft", "energy_above_hull_meV_per_atom": 120, "band_gap_eV": 0.56, "magnetic_order": "antiferromagnetic", "kind_of_order_is_decided_in_this_method": false}, "notes_on_the_results": {"notes": ["The remaining notes are on the crystal's structure and ground state.", "The magnetic order is undecided, since the lowest states are too close to rank with confidence.", "The gap depends on the order: in r²SCAN+U+rVV10 and on the same k-points, another state, with a net moment of 1.0 μB per formula unit, has a gap that is 0.05 eV narrower."]}, "run_times": {"this_property": ["HSE06 single point with band energies (18 atoms, 18 k-points, bands at 6 k-points, spin-polarised): 2.6 min on 16 vCPUs (Intel Xeon)."]}}